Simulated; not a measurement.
{"formula": "C2H10O3S", "space_group": "P2_1/c", "property": "orbital make-up of the electronic states", "method": {"name": "r²SCAN+rVV10, with Löwdin's projections of the states", "program": "our DFT code", "known_error": "In our tests on 61 crystals, our DFT code and VASP agreed within 0.05 eV on a centre and 1 point on a share nine times in ten, but another choice of orbitals often changes a share by 10 to 60% of itself, and typically moves a centre by 0.1 eV, or by 0.3 for an early metal's d and 0.7 for a metal's p."}, "notes": ["Our DFT code projects the states on free atoms' orbitals, made orthogonal by Löwdin's method, and our own script averages over energy, so counts and shares are approximate.", "A shell's centre is the mean energy of the middle 80% of its filled states, over all its element's atoms, and its marks are the means around their 10% and 90% points. Its count includes its share of the bonds, so a formally empty shell has one too.", "What a shell has below the lowest energy that is counted, as in the 2s bands of N, O and F, is left out, so its count can be short.", "Energies are from the valence-band top, and states are counted down to −12 eV. A shell may have gaps between its marks, so its centre is a mean and needn't be a level. Weight in a distant band can pull a mark far out, and the centre too.", "The shares of the highest filled and the lowest empty state are means over any states that are degenerate with them. Those within 0.3 eV can differ, since a flatter band nearby can outweigh that state.", "The rest of the states lies in shells that aren't named, such as most elements' outer s, or in no orbital, as between the atoms.", "The remaining notes are on the crystal's structure and ground state.", "In a crystal of molecules, the gap in r²SCAN+rVV10 was typically 35 to 45% narrower than by G₀W₀ in our tests."], "values": {"filled_shells": {"C 2p": {"electrons_per_atom": 3.4, "centre_eV": -4.78, "lower_mark_eV": -6.6, "upper_mark_eV": -2.5}, "H 1s": {"electrons_per_atom": 0.5, "centre_eV": -5.44, "lower_mark_eV": -8.3, "upper_mark_eV": -3.3}, "O 2p": {"electrons_per_atom": 5.0, "centre_eV": -3.21, "lower_mark_eV": -7.3, "upper_mark_eV": -0.8}, "S 3p": {"electrons_per_atom": 2.7, "centre_eV": -4.14, "lower_mark_eV": -6.2, "upper_mark_eV": -0.2}}, "shares_within_0.3_eV_of_the_valence_band_top_percent": {"O 2p": 52, "S 3p": 25, "C 2p": 9, "H 1s": 5, "the rest": 10}, "shares_within_0.3_eV_of_the_conduction_band_bottom_percent": {"S 3p": 37, "H 1s": 14, "O 2p": 9, "C 2p": 7, "the rest": 32}, "shares_of_the_highest_filled_state_percent": {"O 2p": 53, "S 3p": 25, "C 2p": 9, "H 1s": 4, "the rest": 9}, "shares_of_the_lowest_empty_state_percent": {"S 3p": 37, "H 1s": 12, "O 2p": 10, "C 2p": 4, "the rest": 36}}, "structure": {"cell": {"a": 6.29, "b": 8.812, "c": 10.573, "beta": 106.02}, "sites": [["C", "4e", 0.0319, 0.2229, 0.4561], ["C", "4e", 0.2881, 0.6667, 0.9254], ["H", "4e", 0.0498, 0.6493, 0.1258], ["H", "4e", 0.1321, 0.1928, 0.924], ["H", "4e", 0.1298, 0.1567, 0.5391], ["H", "4e", 0.1552, 0.6157, 0.8482], ["H", "4e", 0.2177, 0.1249, 0.217], ["H", "4e", 0.2297, 0.0052, 0.7931], ["H", "4e", 0.3529, 0.1475, 0.7563], ["H", "4e", 0.3567, 0.586, 0.0042], ["H", "4e", 0.4187, 0.7102, 0.8857], ["H", "4e", 0.4707, 0.0827, 0.2612], ["O", "4e", 0.0563, 0.5801, 0.3763], ["O", "4e", 0.3176, 0.0399, 0.7353], ["O", "4e", 0.3621, 0.1591, 0.2713], ["S", "4e", 0.1782, 0.676, 0.4945]], "relaxed_in": "r²SCAN+rVV10", "starting_structure": "a measured one, of the deuterated compound, from the Crystallography Open Database"}, "ground_state": {"method": "r²SCAN+rVV10", "program": "our DFT code", "energy_above_hull_meV_per_atom": 97, "magnetic_order": "none"}, "notes_on_the_results": {"notes": ["The remaining notes are on the crystal's structure and ground state.", "Its volume ends 9% smaller than in the measured structure from which it began. The calculation leaves out thermal and zero-point expansion."]}, "run_times": {"this_property": ["Our DFT code, r²SCAN+rVV10 single point with density of states (64 atoms, 36 k-points, 378-point k-mesh for the density of states): 51 s on 16 vCPUs (AMD EPYC)."]}}